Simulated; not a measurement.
{"formula": "NbVP", "space_group": "Pnma", "property": "dilute substitutional solute", "of": {"solute": "Ta"}, "method": {"name": "r²SCAN supercell, relaxed in a fixed cell and corrected for its strain", "program": "dft", "known_error": "In pure non-magnetic metals, plain r²SCAN missed 22 measured heats of solution by 0.13 eV on average and up to 0.5, 32 changes of volume by 0.6 Å³ and up to 3.8, with transition metals' the worst, and 18 bindings with a vacancy by 0.07 eV and up to 0.2, and all three heats at saturation were 0.3 to 0.7 eV too high; no compound was checked."}, "notes": ["One atom of Ta took the place of one of Nb or V or P in a supercell of 48 atoms that repeats every 9.3 Å, and the atoms were relaxed in the fixed cell. Each of three unlike sites was calculated."], "structure": {"cell": {"a": 6.39, "b": 3.403, "c": 7.693}, "sites": [["Nb", "4c", 0.039, 0.25, 0.1679], ["V", "4c", 0.1361, 0.25, 0.5573], ["P", "4c", 0.2604, 0.25, 0.8605]], "relaxed_in": "r²SCAN", "starting_structure": "a calculated one from the Materials Project"}, "values": {"replaces": "Nb", "heat_of_solution_from_its_element_eV": -0.8, "chemical_potential_of_the_replaced_atom_for_that_heat_from_its_element_eV": -1.03, "heat_of_solution_at_saturation_eV": -0.01, "change_of_volume_Å3_per_solute_atom": -0.5}, "ground_state": {"method": "r²SCAN", "program": "dft", "energy_above_hull_meV_per_atom": 0, "magnetic_order": "none"}, "notes_on_the_results": {"notes": ["Its heat of solution on Nb is −0.80 eV, counted from bcc Ta (space group Im-3m), so dissolving it gives off heat. That is for the growth of the host that favours the solute most, with a chemical potential, counted from the element at 0 K, of −1.03 eV for Nb, in equilibrium with solid NbP from the Materials Project and solid V₁₂P₇ from the Materials Project. The heat would be −0.02 eV on V and 2.30 eV on P, in the growth that favours each. So those differences needn't be site preferences. The Ta prefers the site of Nb to that of V by 0.78 eV where the host is grown poorest in Nb, the site of Nb to that of V by 0.36 eV where it is poorest in V, and the site of Nb to that of V by 0.39 eV where it is poorest in P. At saturation the heat on Nb is −0.01 eV, with chemical potentials, counted from the elements at 0 K, of −0.15 eV for Ta and −0.38 eV for Nb, in equilibrium with solid TaVP from the Materials Project. With little or no cost even then, it may dissolve far beyond the dilute limit, or form a compound that isn't listed.", "With the Ta on Nb, relaxing moves the nearest atoms: 5 P by under 0.01 Å; 5 V by 0.01 Å inwards. The Ta stays on the site, and as nearest neighbours has 5 P at 2.57 to 2.76 Å and 5 V at 2.81 to 3.05 Å. By the cell's stress and the host's bulk modulus, each atom of Ta would shrink the crystal by 0.5 Å³, or 3% of a mean atom's volume. The Ta has next to no moment.", "On V the Ta would change the volume by +5.7 Å³, and has 4 P at 2.45 to 2.55 Å, 2 V at 2.64 Å and 2 Nb at 2.84 Å. On P it would change the volume by +11.2 Å³, and has 4 V at 2.47 to 2.66 Å and 5 Nb at 2.70 to 2.83 Å.", "No site between the atoms was calculated. Each cell was relaxed again after the Ta had been pushed 0.3 Å off its place, so that no symmetry could hold it. That gained no more than 0.02 eV. A lower form may still have been missed. Zero-point motion and the entropy of vibrations are left out."]}, "run_times": {"this_property": ["Choice of a supercell: 3 s on 16 vCPUs (AMD EPYC).", "r²SCAN single point, 9 runs: from 11 s (12 atoms, 864 k-points) to 2.0 min (48 atoms, 6×6×6 k-mesh) on 16 vCPUs (AMD EPYC), summing to 8.3 min.", "r²SCAN relaxation in a fixed cell, 9 runs (48 atoms, 3×3×3 k-mesh): from 28 s (3 steps) to 72 s (7 steps) on 16 vCPUs (AMD EPYC), summing to 6.4 min.", "Together these used 4.0 vCPU-hours.", "Its runs, timed or not, include those on the perfect crystal, but not any shared ones behind its elements' energies and its competing phases."]}}